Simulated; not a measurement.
{"property": "adsorption energy", "adsorbate": "RuCp2", "adsorbate_name": "bis(cyclopentadienyl)ruthenium", "adsorbate_formula": "C10H10Ru", "surface": "bare α-Al₂O₃(1-102)", "series": ["Adsorption of RuCp2 on bare Al₂O₃, changing its form and face", "Adsorption of RuCp2 on α-Al₂O₃(1-102), changing how the surface is ended"], "definition": "The energy of the slab with one adsorbate, less those of the relaxed clean slab and the free adsorbate, so that a negative one means binding. It has no zero-point, thermal or spin–orbit term.", "method": "Plane-wave PAW DFT, with a dipole correction and Gaussian smearing of 0.01 eV, extrapolated to none. r²SCAN+rVV10 relaxed the slabs at a cutoff of 570 eV with the Γ point. rev-vdW-DF2, RPBE-D3, HSE06-D3 and ωB97M-V are self-consistent single points on those structures, at 510 eV (570 for ωB97M-V). D3 is the dftd3 library's, with zero damping for RPBE and Becke–Johnson damping for HSE06. The free adsorbate is in a box, at Γ, relaxed from a conformer that the learned potential OrbMol chose. The DFT code's cutoffs are the middle of a smooth edge, and its single points have its search for lower electronic states. The slab's runs have no spin, and that with the adsorbate was tested for a magnetic state.", "slab": "The slab was cut from the bulk crystal, with 3 layers of five planes, of which the lowest is held. Its back is bare and relaxed. Its cell has 90 O and 60 Al, and one adsorbate on one side, which is 0.82 per nm².", "search": "The learned potential PET-MAD with D3 and another learned potential proposed poses from 240 starts and 48 further moves. DFT took a few steps in 14 trials, and went on to relax 4. The search was for the whole molecule, and didn't look for its reactions, whose products may lie much lower. A further search with PET-MAD, from 80 more starts, let the molecule's ligands slip on its metal, and DFT's trials include its best whole poses. Starts were put in contact, so a barrier may lie between the gas and a structure here.", "known_errors": "Against 25 measured energies of small molecules on bare MgO, TiO₂ and ZnO, r²SCAN+rVV10 passed our check. It missed them by 0.12 eV on average (20% of their mean), always binding too strongly, and changes between like cases by 0.08 eV (23%). The other methods' errors in the energies were 9% in rev-vdW-DF2, 17% in RPBE-D3, 24% in HSE06-D3 and 19% in ωB97M-V. None of those adsorbates had Ru, so this case counts as unchecked. In 76 adsorptions of molecules on silicon and, less often, its oxide and nitride, mostly weak ones, the mean differences from our values corrected to CCSD(T) were 8% (0.05 eV) for r²SCAN+rVV10, 10% for rev-vdW-DF2, 12% for ωB97M-V, 15% for RPBE-D3 and 17% for HSE06-D3. In 70 random cases, two searches that were at least as thorough as this one differed by over 0.05 eV in five (by up to 1.2 eV, or about 50%), and in a sixth only one of them found a minimum with the molecule whole. So a lower structure is missed in a few per cent or more. In 25 cases, 1.3 to 2 times the area moved the energy by 0.02 eV on average (1%), and 0.19 at most. In 27 cases on nine crystalline faces, a slab half as thick again moved it by 0.01 eV on average (1%) and 0.08 at most, but on rutile TiO₂(110) the thickness moved it by up to 0.3 eV (12%).", "adsorption_energy_eV": {"r²SCAN+rVV10": -0.8, "rev-vdW-DF2": -0.64, "RPBE-D3": -0.77, "HSE06-D3": -0.98, "ωB97M-V": -0.89}, "agreement": "The 5 functionals agree on the sign. They span 0.34 eV, or 42% of r²SCAN+rVV10's value.", "log10_of_the_desorption_rate_per_s": {"about": "Only an estimate, which takes the binding energy for the barrier. Its prefactor of 1e16 per second is assumed, and could be off by two or three powers of ten. Each 0.1 eV of error in the energy is about another, and r²SCAN+rVV10 mostly binds too strongly, so the true rate is probably higher, and may lie outside the range. A reaction may come first.", "150 °C": {"r²SCAN+rVV10": 6, "range_over_the_functionals": [4, 8]}, "300 °C": {"r²SCAN+rVV10": 9, "range_over_the_functionals": [7, 10]}}, "in_r²SCAN+rVV10": {"geometry": {"about": "A bond here is a distance within 0.4 Å of the sum of two covalent radii, or 0.3 Å with H.", "binding": "No atom of it is within bonding distance of the surface, and it has no ordinary hydrogen bond.", "pair_that_comes_nearest_to_a_bond_ang": {"adsorbate C to surface Al": 2.89}, "height_of_its_lowest_C_over_the_outermost_O_ang": 2.23, "its_most_changed_bonds_free_and_adsorbed_ang": {"Ru–C": [[2.177, 2.191], [2.177, 2.186], [2.178, 2.186], [2.177, 2.17]], "C–C": [[1.429, 1.439], [1.429, 1.426], [1.429, 1.427], [1.429, 1.427]]}, "largest_move_in_the_slab_but_for_H_ang": {"Al": 0.07}, "shortest_distance_to_its_periodic_images_ang": 5.68}, "parts_of_the_energy_eV": {"straining_the_slab": 0.05, "straining_the_adsorbate": 0.04, "between_its_periodic_images_without_the_slab": -0.01, "joining_the_two_in_those_shapes": -0.88}, "rVV10's_term_within_the_whole_eV": -0.49, "bader_charges_e": {"net_on_the_adsorbate's_atoms": -0.02}, "dipole_of_the_free_adsorbate_debye": 0.0, "shift_of_the_vacuum_level_on_adsorption_eV": -0.26, "other_relaxed_structures": [{"binding": "Its C is near enough to the surface's Al for a long or partial bond.", "closest_bonds": ["adsorbate C (which had bonds to 2 C, 1 H and 1 Ru) to surface Al (which had bonds to 5 O), 2.54 Å"], "energy_from_the_same_zero_eV": -0.8}], "structure": {"about": "In Å, from the slab's nearest atom, with z along the outward normal.", "cell_ang": [[10.798, 0.0, 0.0], [0.674, 11.272, 0.0], [0.0, 0.0, 30.0]], "adsorbate": ["Ru 1.55 0.34 3.62", "C 2.89 -0.79 2.35", "C 1.57 -1.35 2.24", "C 1.18 -1.81 3.54", "C 2.26 -1.55 4.44", "C 3.32 -0.93 3.70", "H 3.48 -0.35 1.55", "H 0.90 -1.28 1.40", "H 0.24 -2.27 3.80", "H 2.28 -1.79 5.49", "H 4.27 -0.62 4.10", "C 0.13 1.91 3.07", "C 1.44 2.47 3.10", "C 1.95 2.33 4.42", "C 0.95 1.69 5.22", "C -0.18 1.43 4.38", "H -0.50 1.86 2.19", "H 1.94 2.94 2.26", "H 2.92 2.66 4.77", "H 1.03 1.45 6.27", "H -1.10 0.96 4.68"], "nearest_atoms_of_the_slab": ["O 0.00 0.00 0.00", "O 4.70 0.38 0.01", "O 0.49 2.65 0.01", "Al 2.48 -2.35 -0.31", "O 4.23 -2.27 0.01", "O 0.57 -2.55 -0.89", "O 2.25 -0.54 -0.88", "O 2.45 4.49 0.03", "Al 5.57 -1.11 -0.41", "Al 1.37 1.16 -0.36", "Al 0.46 -0.85 -1.67", "O -1.94 -1.86 0.02", "Al 0.73 4.42 -0.39", "Al 3.73 0.28 -1.67", "Al -1.06 -3.35 -0.38", "Al -1.72 -0.10 -0.40", "O 3.01 1.95 -0.89", "O -1.94 1.71 -0.91", "O 2.25 -4.13 0.03", "Al 4.92 2.16 -0.39", "Al -2.81 3.42 -0.39"]}}, "orbital_levels_from_the_vacuum_eV": {"about": "A thin slab's edges differ from a thick crystal's, and may be those of either face. An empty level within 1.2 eV of the vacuum is left out.", "r²SCAN+rVV10": {"clean_slab_over_the_whole_zone": {"highest_filled": -6.55, "lowest_empty": -1.76}, "free_adsorbate": {"highest_filled": -4.82}, "with_the_adsorbate_on_the_mesh": {"highest_filled": -4.81, "lowest_empty": -1.5, "shares_of_those_on_the_adsorbate": [0.99, 0.08]}}, "HSE06": {"clean_slab_over_the_whole_zone": {"highest_filled": -7.35, "lowest_empty": -1.57}, "free_adsorbate": {"highest_filled": -5.63}, "with_the_adsorbate_on_the_mesh": {"highest_filled": -5.57, "lowest_empty": -1.32, "shares_of_those_on_the_adsorbate": [0.99, 0.05]}}}, "runs_below": "They are those on the slab with its adsorbate, and any that ran out of memory. The references' had like inputs, and are left out with their warnings. The first steps were stopped after six on purpose, which the DFT code can call a failure.", "run_times": ["relaxations with a learned potential, and not DFT (171 atoms): 48 s on one shared H100.", "search for poses with the learned potential PET-MAD-S 1.6.0 and D3, 2 runs (171 atoms): 1,613 to 2,070 s each on 16 vCPUs (AMD EPYC).", "r²SCAN+rVV10 first steps from several poses in the DFT code, 4 runs (171 atoms): 141 to 483 s each on 8 vCPUs (AMD EPYC, Intel Xeon).", "r²SCAN+rVV10 relaxation, 6 runs (171 atoms): 36 to 957 s each on 8 vCPUs (AMD EPYC, Intel Xeon).", "r²SCAN+rVV10 single point, 2 runs (171 atoms): 239 to 274 s each on 8 vCPUs (AMD EPYC).", "rev-vdW-DF2 and RPBE single points (171 atoms): 61 s on 8 vCPUs (Intel Xeon).", "HSE06 single point (171 atoms): 1,159 s on 8 vCPUs (Intel Xeon).", "ωB97M-V single point (171 atoms): 1,246 s on 8 vCPUs (Intel Xeon)."]}